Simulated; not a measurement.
{"conductor": "Mo3Al (A15)", "space_group": "Pm-3n (223)", "shape": "a free-standing (111) film with both faces ending in Al", "atoms_in_the_bare_cut's_repeat": "Al4Mo9", "nominal_thickness_nm_at_r²SCAN's_lattice": 0.46, "series": ["The (111) films of Mo3Al (A15) with both faces ending in Al"], "about": "The ballistic conductance counts the channels that are open along the current, with the atoms at rest. It's the most that this perfect periodic structure could pass, with ideal contacts, and isn't a resistivity: a real line conducts far less once it's longer than a mean free path, and roughness can scatter its surface's states most.", "method": "Plane-wave PAW DFT in VASP, in r²SCAN, PBEsol, RPBE and PBEsol+SOC, at 450 eV, with the datasets Al and Mo_pv, about 15 Å of vacuum and no dipole correction. The structure is r²SCAN's, and in PBEsol and RPBE it's scaled evenly to that method's own bulk volume, without being relaxed again. PBEsol+SOC adds spin–orbit coupling to PBEsol's converged potential, without further self-consistency. The self-consistent run, which gives the work function, has a Gaussian smearing of 0.06 eV, and k-points that span 60 Å or more. In its fixed potential we took the bands and their slopes at 168 k-points in r²SCAN, on a mesh that is 2 times as fine near the Fermi level. Our own script then continued each level linearly across its cell of that mesh, found the chemical potential at 300 K, and averaged the number of open channels over the electrons' energies. The bulk's values are calculated likewise, along the same direction. The nominal thickness is that of a layer that holds the conductor's atoms at the bulk's mean volume for an atom. The excess energy is at 0 K, over as much of the bulk crystal as its atoms make, with the rest as Al metal. That is a lower bound, as the conductor may form a richer compound before it can stand beside that element. 1 fΩ m² is 10⁻¹⁵ Ω m², and one quantum is 77.5 µS.", "structure_found_by": "It's a flat cut through the crystal. It keeps r²SCAN's bulk lattice along its plane, in the shortest repeat. PBEsol relaxed all its atoms, both as cut and from a shaken start with no symmetry. The shaken one ended no lower, to within 6 meV, so r²SCAN then relaxed the other. Longer repeats and other packings weren't searched, so it needn't be the lowest form, and a real film might reconstruct or break up. r²SCAN's relaxation has 0.1 eV of smearing, and k-points that span 40 Å or more. With those it also tried a start with parallel moments and one with mixed signs. No moment of 0.1 μB stayed that lowers the cell by 3 meV, so the final runs start with no spin.", "tests": "Our sums gave free electrons' exact conductance within 1% in one, two and three dimensions, but they can miscount at a node or a small gap, usually upwards, unless the mesh there is very fine. Several metals' bulk conductances are within about 1% of those that a second code, our DFT code, gave by another method, and CoSi's and CuAl2's within 3%. A finer mesh moved most tested bulks' by at most about 1%. In seven films, of Cu, Ru, Mo, NiAl, MoP, CoSi and NbAs, a cutoff of 600 eV, 5 Å more vacuum, denser k-points or a finer mesh for the bands moved r²SCAN's conductance by at most 1.1%, its excess energy by 0.4% and its work function by 0.03 eV (0.7%). ", "lab_check": "The conductance hasn't been checked against measurements. The work functions missed our check, on 24 clean faces of ten elements, in films of 1.5 nm or more, against Derry, Kern and Worth's recommended values (as arXiv:1902.07811 quotes them). On average r²SCAN's were 0.28 eV (5.9%) off, PBEsol's 0.20 eV (4.2%) and RPBE's 0.41 eV (8.7%), mostly too low, where our mark was 5%. Their changes between faces were 38 to 43% off, against a mark of 35%, though about 89% had the right sign.", "results": {"r²SCAN": {"ballistic_conductance_along": {"[10-1]": {"in_quanta_of_2e2_over_h_per_nm_of_width": 2.46, "per_area_of_the_cross_section_per_fOhm_m2": 0.41, "the_bulk's_per_fOhm_m2": 0.497, "over_the_bulk's": 0.825, "quanta_with_the_chemical_potential_shifted_by_eV": {"-0.2": 1.05, "-0.1": 2.21, "+0.1": 2.46, "+0.2": 2.23}, "conductivity_over_the_bulk's_if_all_states_had_one_lifetime": 0.309}, "[1-21]": {"in_quanta_of_2e2_over_h_per_nm_of_width": 2.42, "per_area_of_the_cross_section_per_fOhm_m2": 0.404, "the_bulk's_per_fOhm_m2": 0.52, "over_the_bulk's": 0.777, "quanta_with_the_chemical_potential_shifted_by_eV": {"-0.2": 1.05, "-0.1": 2.23, "+0.1": 2.46, "+0.2": 2.21}, "conductivity_over_the_bulk's_if_all_states_had_one_lifetime": 0.309}}, "density_of_states_at_the_chemical_potential_per_eV_and_atom_of_the_conductor": 0.833, "the_bulk's_density_of_states": 0.425, "work_function_eV": 4.0, "excess_energy_eV_per_atom": 1.174, "excess_energy_per_nominal_surface_J_m2": 2.88}, "PBEsol": {"lengths_scaled_by": 0.9939, "ballistic_conductance_along": {"[10-1]": {"in_quanta_of_2e2_over_h_per_nm_of_width": 2.63, "per_area_of_the_cross_section_per_fOhm_m2": 0.442, "the_bulk's_per_fOhm_m2": 0.485, "over_the_bulk's": 0.911, "quanta_with_the_chemical_potential_shifted_by_eV": {"-0.2": 1.16, "-0.1": 2.13, "+0.1": 2.48, "+0.2": 2.64}, "conductivity_over_the_bulk's_if_all_states_had_one_lifetime": 0.322}, "[1-21]": {"in_quanta_of_2e2_over_h_per_nm_of_width": 2.62, "per_area_of_the_cross_section_per_fOhm_m2": 0.439, "the_bulk's_per_fOhm_m2": 0.506, "over_the_bulk's": 0.869, "quanta_with_the_chemical_potential_shifted_by_eV": {"-0.2": 1.14, "-0.1": 2.15, "+0.1": 2.5, "+0.2": 2.65}, "conductivity_over_the_bulk's_if_all_states_had_one_lifetime": 0.322}}, "density_of_states_at_the_chemical_potential_per_eV_and_atom_of_the_conductor": 1.0, "the_bulk's_density_of_states": 0.406, "work_function_eV": 4.05, "excess_energy_eV_per_atom": 1.197, "excess_energy_per_nominal_surface_J_m2": 2.97}, "RPBE": {"lengths_scaled_by": 1.0081, "ballistic_conductance_along": {"[10-1]": {"in_quanta_of_2e2_over_h_per_nm_of_width": 2.53, "per_area_of_the_cross_section_per_fOhm_m2": 0.418, "the_bulk's_per_fOhm_m2": 0.489, "over_the_bulk's": 0.856, "quanta_with_the_chemical_potential_shifted_by_eV": {"-0.2": 1.16, "-0.1": 1.99, "+0.1": 2.38, "+0.2": 2.56}, "conductivity_over_the_bulk's_if_all_states_had_one_lifetime": 0.304}, "[1-21]": {"in_quanta_of_2e2_over_h_per_nm_of_width": 2.5, "per_area_of_the_cross_section_per_fOhm_m2": 0.413, "the_bulk's_per_fOhm_m2": 0.511, "over_the_bulk's": 0.809, "quanta_with_the_chemical_potential_shifted_by_eV": {"-0.2": 1.14, "-0.1": 2.01, "+0.1": 2.39, "+0.2": 2.55}, "conductivity_over_the_bulk's_if_all_states_had_one_lifetime": 0.304}}, "density_of_states_at_the_chemical_potential_per_eV_and_atom_of_the_conductor": 1.02, "the_bulk's_density_of_states": 0.461, "work_function_eV": 3.88, "excess_energy_eV_per_atom": 1.034, "excess_energy_per_nominal_surface_J_m2": 2.5}, "PBEsol+SOC": {"lengths_scaled_by": 0.9939, "ballistic_conductance_along": {"[10-1]": {"in_quanta_of_2e2_over_h_per_nm_of_width": 2.61, "per_area_of_the_cross_section_per_fOhm_m2": 0.437, "the_bulk's_per_fOhm_m2": 0.482, "over_the_bulk's": 0.907, "quanta_with_the_chemical_potential_shifted_by_eV": {"-0.2": 1.17, "-0.1": 2.1, "+0.1": 2.45, "+0.2": 2.45}, "conductivity_over_the_bulk's_if_all_states_had_one_lifetime": 0.318}, "[1-21]": {"in_quanta_of_2e2_over_h_per_nm_of_width": 2.59, "per_area_of_the_cross_section_per_fOhm_m2": 0.435, "the_bulk's_per_fOhm_m2": 0.503, "over_the_bulk's": 0.865, "quanta_with_the_chemical_potential_shifted_by_eV": {"-0.2": 1.15, "-0.1": 2.12, "+0.1": 2.46, "+0.2": 2.46}, "conductivity_over_the_bulk's_if_all_states_had_one_lifetime": 0.318}}, "density_of_states_at_the_chemical_potential_per_eV_and_atom_of_the_conductor": 0.99, "the_bulk's_density_of_states": 0.406}}, "agreement_on_the_conductance_per_area": {"[10-1]": {"range_across_methods_as_percent_of_their_mean": 8, "it_is": "below the bulk's in every method"}, "[1-21]": {"range_across_methods_as_percent_of_their_mean": 8, "it_is": "below the bulk's in every method"}}, "inside_the_film": {"about": "In r²SCAN. The shares of the conductance along [10-1] weigh each state by its projections on the atoms' spheres, which favour d orbitals.", "layers": 7, "spacings_of_the_top_layers_in_the_bulk_and_here_A": [[0.714, 0.794], [0.714, 0.151], [0.714, 0.987]], "percent_of_the_conductance_by_layer_from_the_top": [["Al", 2.3], ["Mo3", 34.2], ["Al", 0.8], ["Mo3", 25.5], ["Al", 0.8], ["Mo3", 34.2], ["Al", 2.3]]}, "structure_in_r²SCAN": {"repeat_A": [[7.0005, 0.0, 0.0], [3.5002, 6.0626, 0.0]], "currents'_directions": {"[10-1]": [1.0, 0.0, 0.0], "[1-21]": [0.0, -1.0, 0.0]}, "atoms_A": [["Al", 0.0, 0.0, 7.718], ["Mo", 8.715, 3.878, 8.512], ["Mo", 6.285, 5.608, 8.512], ["Mo", 6.002, 2.639, 8.512], ["Al", 3.5, 2.021, 8.663], ["Mo", 5.196, 0.0, 9.65], ["Mo", 4.403, 4.5, 9.65], ["Mo", 0.902, 1.563, 9.65], ["Al", 7.0, 4.042, 10.637], ["Mo", 5.214, 2.184, 10.788], ["Mo", 2.502, 3.424, 10.788], ["Mo", 2.785, 0.455, 10.788], ["Al", 0.0, 0.0, 11.582]]}, "run_times": ["r²SCAN relaxation of a bulk crystal, in VASP, 4 runs (1 to 8 atoms): 12 to 125 s each on 16 vCPUs (AMD EPYC).", "r²SCAN bands of a bulk crystal, in VASP (8 atoms): 304 s on 32 vCPUs (AMD EPYC).", "PBEsol relaxation of a bulk crystal, in VASP, 4 runs (1 to 8 atoms): 6 to 59 s each on 16 vCPUs (AMD EPYC, Intel Xeon).", "PBEsol bands of a bulk crystal, in VASP (8 atoms): 100 s on 32 vCPUs (AMD EPYC).", "RPBE relaxation of a bulk crystal, in VASP, 4 runs (1 to 8 atoms): 6 to 46 s each on 16 vCPUs (AMD EPYC, Intel Xeon).", "RPBE bands of a bulk crystal, in VASP (8 atoms): 127 s on 32 vCPUs (Intel Xeon).", "PBEsol bands with spin–orbit coupling of a bulk crystal, in VASP (8 atoms): 457 s on 32 vCPUs (Intel Xeon).", "PBEsol relaxation of a film, in VASP, 2 runs (13 atoms): 361 to 929 s each on 16 vCPUs (Intel Xeon).", "r²SCAN relaxation of a film, in VASP (13 atoms): 401 s on 16 vCPUs (AMD EPYC).", "r²SCAN single point of a film, in VASP, 2 runs (13 atoms): 524 to 984 s each on 16 vCPUs (AMD EPYC).", "r²SCAN bands of a film, in VASP (13 atoms): 4,314 s on 16 vCPUs (AMD EPYC).", "r²SCAN single point of a bulk crystal, in VASP, 2 runs (1 to 8 atoms): 20 to 384 s each on 16 vCPUs (AMD EPYC).", "PBEsol bands of a film, in VASP (13 atoms): 2,710 s on 16 vCPUs (AMD EPYC).", "PBEsol single point of a bulk crystal, in VASP, 2 runs (1 to 8 atoms): 5 to 139 s each on 16 vCPUs (AMD EPYC).", "RPBE bands of a film, in VASP (13 atoms): 1,930 s on 16 vCPUs (AMD EPYC).", "RPBE single point of a bulk crystal, in VASP, 2 runs (1 to 8 atoms): 37 to 208 s each on 16 vCPUs (AMD EPYC, Intel Xeon).", "PBEsol bands with spin–orbit coupling of a film, in VASP (13 atoms): 7,266 s on 16 vCPUs (Intel Xeon)."]}